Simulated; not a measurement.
{"property": "capture of carriers at a defect's level", "host": "β-Ga₂O₃", "formula": "Ga2O3", "space_group": "C2/m", "defect": "Li on a site of Ga next to Zr on a site of Ga", "symbol": "Li_Ga–Zr_Ga", "level": "(+2/+1)", "lies_on": "site 1 of Ga's 2 kinds (4 O at a mean 1.84 Å in the crystal) and site 2 of Ga's 2 kinds (6 O at a mean 2.00 Å in the crystal)", "method": "Every value is calculated by DFT, and not measured, in our plane-wave PAW DFT code. Each is under its method's name: the screened hybrid HSE06; DD-r²SCAN, which is r²SCAN with a share of 1/ε∞ = 0.265 of unscreened exact exchange; the middle-range hybrid HISS; or plain r²SCAN, whose gap is too narrow. The cell has 170 sites, on r²SCAN's lattice, with one mean-value k-point and smooth cutoffs centred on 510 eV (HSE06 and HISS) and 540 eV (DD-r²SCAN and r²SCAN). Each charge's start came from a search of many sites, shapes and spins in r²SCAN and HSE06, on an earlier build. HSE06 relaxed those starts. To find two states that a downhill path joins, one charge's structure is then given the other charge and relaxed. Each method relaxed both states at those spins, and followed each along the line through the minima, with closed shells kept unpolarised. Lower electronic states were searched for at both minima's structures, and not at the other points. The points take a looser SCF tolerance than the default, which moved a test's energy by under 0.2 meV. Where the carrier leaves its orbital on the defect, the difference of the two curves is extended as a straight line. Levels have Kumagai and Oba's correction (Phys. Rev. B 89, 195205), and count from that method's own band edges. The ions beyond the cell are added, as a second vibration that a point charge displaces, to the relaxation energies, Huang–Rhys factors, light, barriers and cross-sections. Cross-sections follow Alkauskas, Yan and Van de Walle (Phys. Rev. B 90, 075202), on each method's anharmonic curves. All take HSE06's electron–phonon coupling with the bands within 26 meV of the edge, uncorrected for the cell's charge, and a point charge's Sommerfeld factor at HSE06's harmonic mean mass. That analysis is by our own code. There is no spin–orbit coupling, dispersion term, vibrational entropy or narrowing of the gap by vibrations.", "lab_check": {"result": "This kind missed most of the marks that were set before it was compared with measurements. Only its levels passed. The figures are HSE06's, mostly for Si, Ge and GaN, and no gate oxide or silicon nitride was checked.", "levels": "Passed in HSE06 and DD-r²SCAN, and missed in the other two. 55 of 57 were found, and missed by 0.13 eV on average (10% of the gap), and by up to 0.67. DD-r²SCAN's missed by 0.13, HISS's by 0.18 and r²SCAN's by 0.28. Differences within a host missed by 0.14 eV, which is 90% of their mean size, though those over 0.2 eV had the right sign in 93% of pairs. The only three in oxides (Ga₂O₃ and ZnO) were all about 0.4 eV too shallow (34 to 71% of their depth). HSE06's gaps of GaN and AlN are 8% too narrow, and the other hybrids' 5 to 16% too wide. Oxides' gaps may be further off.", "relaxation_energies": "Missed. 20 were too large by 0.17 eV on average (53% of the measured mean), as an offset and not a factor, and the other hybrids' were larger still. In GaN about 0.07 eV of that comes from how the measured ones are defined. Changes within a host were good to 28%, and those over 0.1 eV had the right sign in 96% of pairs. Ten phonon energies were 37% too low, largely as they leave out the ions beyond the cell.", "light": "Missed. All 16 energies were too low, by 0.45 eV on average (17%; DD-r²SCAN's missed by 12% and HISS's by 11%) and by up to 1.3 in ZnO, though changes over 0.2 eV within a host all had the right sign. Ten widths in GaN were within 11% on average, but their order was unreliable.", "cross_sections": "Missed badly. 30 of 44 got a value. The 16 that release under three times their relaxation energy were off by a median factor of 10, and by up to 10⁵. The other 14 were off by a median factor of about 6,000, and by up to 10¹⁰ or more, nearly all too low, as were all 7 at attractive centres.", "barriers": "Missed. The cross-sections' own had a value for only 11, which missed by 0.02 eV on average, or as much as their size. Of the 16 classical barriers on the curves, 8 were under 0.1 eV, and the rest were 0.12 to 2.3 eV. So a high barrier or a small cross-section here doesn't show that the real capture is slow."}, "known_error": "A random sample, of 69 levels of 25 defects, was repeated in HSE06 in a cell about twice as large, at one k-point. In gaps over 2 eV the levels moved by 0.3% of the gap on average, the relaxation energies by 1.5% of their mean and the barriers by 5% of theirs. In narrower gaps those were 1.3%, 7% and 27%, the last mostly in a few cases. Cross-sections typically moved under twofold, but at worst by over 10⁵ (in Ge). By the later, fuller set of those repeats, about one in nine distances between the minima, and one in seven Huang–Rhys factors, moved by 10% or more. Searching 26 crossings in all coordinates changed their barriers by about 20% of their mean, and lowered 5 by over 0.1 eV. In a small cell, VASP's HSE06 repeated 172 sums of the two relaxation energies to 0.3% of their mean in the wider gaps, and to 0.5% in the narrower. In one more it ended in another electronic state, and was 55% higher. A barrier that rests on an extended curve is rough. Searching 61 defects again, with three times the random moves, found a lower state at 7 of their 183 stable charges (4%).", "definitions": "Q is the mass-weighted distance along the straight line from the higher charge's minimum (x = 0) to the lower's (x = 1). A charge's relaxation energy is its energy at the other's structure above its own minimum. Its phonon energy is from the cell's curvature along Q about that minimum, and its Huang–Rhys factor counts the phonons in its relaxation. A barrier on the curves is the least classical energy at which the two states meet, with the carrier at its band's edge. Tunnelling or a crossing off the line can make a real activation energy far lower, and a repulsive centre's field adds to it. Marcus's is (released − λ)²/4λ, for the mean relaxation energy λ, where the two are within twofold. A capture is inverted if it releases more than the final charge's relaxation energy. Light's energies are vertical ones, between the level and that band's edge. They're given where they lie in the gap and both charges keep the carrier on the defect, and don't show that it glows. A width is at half height, for a Gaussian. It takes one vibration along the line for all those in the cell, and so is narrower than they would give wherever soft and stiff ones both take part. A cross-section is for direct capture by many phonons alone, into one final structure, and is the coefficient over √(3kT/m), with the density-of-states mass. It leaves out capture through excited or hydrogen-like states, other vibrations, Auger capture and light, so a real one can be far larger. The carrier is taken to be in its band, though many oxides trap holes by themselves. A host's atom between the sites, with an empty site beside it, has sometimes just swung aside by about 1 Å, with its bonds whole. A small v is a vacancy.", "notes_with_values_in_HSE06_unless_they_name_another_method": ["In this host HSE06 traps a hole with no defect, about 0.24 eV from its band's edge. So a defect binds one only by as much as its level is deeper than that.", "Some of these results are doubtful; see the notes after them."], "band_gap_eV": {"HSE06": 4.21, "DD-r²SCAN": 5.54, "HISS": 5.39, "r²SCAN": 3.02}, "level_above_valence_band_eV": {"HSE06": 0.68, "DD-r²SCAN": 1.47, "HISS": 1.29, "r²SCAN": -0.09}, "distance_between_the_minima_u½Å": {"HSE06": 2.58, "DD-r²SCAN": 2.65, "HISS": 2.68, "r²SCAN": 2.15}, "longest_move_of_an_atom_Å": {"HSE06": 0.21, "DD-r²SCAN": 0.19, "HISS": 0.18, "r²SCAN": 0.18}, "part_of_each_relaxation_energy_from_ions_beyond_the_cell_eV": 0.3, "states": [{"charge": 2, "net_spin_μB": 3, "structure_in_HSE06": "One Li lies on a 4-fold site of Ga, with 4 O at 1.82 to 1.93 Å. One Zr lies on a 6-fold site of Ga, with 6 O at 2.01 to 2.19 Å. Those two atoms are 3.34 Å apart.", "relaxation_is_a_rough_one_from_an_extended_curve_in": "HSE06 and r²SCAN", "relaxation_energy_eV": {"HSE06": 1.15, "DD-r²SCAN": 1.31, "HISS": 1.38, "r²SCAN": 0.64}, "phonon_energy_meV": {"HSE06": 33, "DD-r²SCAN": 34, "HISS": 35, "r²SCAN": 29}, "Huang_Rhys_factor": {"HSE06": 30.0, "DD-r²SCAN": 33.0, "HISS": 35.0, "r²SCAN": 16.0}}, {"charge": 1, "net_spin_μB": 2, "structure_in_HSE06": "One Li lies on a 4-fold site of Ga, with 4 O at 1.82 to 1.94 Å. One Zr lies on a 6-fold site of Ga, with 6 O at 2.03 to 2.17 Å. Those two atoms are 3.27 Å apart.", "relaxation_energy_eV": {"HSE06": 1.13, "DD-r²SCAN": 1.41, "HISS": 1.49, "r²SCAN": 0.71}, "phonon_energy_meV": {"HSE06": 38, "DD-r²SCAN": 39, "HISS": 40, "r²SCAN": 31}, "Huang_Rhys_factor": {"HSE06": 26.0, "DD-r²SCAN": 32.0, "HISS": 33.0, "r²SCAN": 17.0}}], "electron_capture": {"reaction": "Li_Ga–Zr_Ga(+2) + e⁻ → Li_Ga–Zr_Ga(+1)", "centre": "attractive", "energy_released_eV": {"HSE06": 3.53, "DD-r²SCAN": 4.07, "HISS": 4.1, "r²SCAN": 3.11}, "barrier_rests_on_an_extended_curve_in": "DD-r²SCAN, HISS and r²SCAN", "barrier_on_the_curves_eV": {"HSE06": "not found, as the level stops moving", "r²SCAN": "over 2.5"}, "Marcus's_barrier_eV": {"HSE06": 1.26, "DD-r²SCAN": 1.34, "HISS": 1.24, "r²SCAN": 2.18}, "emitted_light_eV": {"HSE06": 2.4, "DD-r²SCAN": 2.66, "HISS": 2.61, "r²SCAN": 2.4}, "its_width_at_0_K_eV": {"HSE06": 0.43, "DD-r²SCAN": 0.57, "HISS": 0.6, "r²SCAN": 0.42}, "absorbed_light_that_frees_the_carrier_eV": {"DD-r²SCAN": 5.38}, "doubts_on_the_cross_section": "The coupling along the line is very weak, as it is where symmetry forbids it, so other vibrations, or a band just past the edge, may carry the capture. An attractive centre often captures much faster through its hydrogen-like states.", "direct_multiphonon_cross_section_at_300_K_cm²": {"DD-r²SCAN": "under 1e-24", "HISS": "under 1e-24", "r²SCAN": "under 1e-24"}, "in_HSE06": {"coupling_eV_per_u½Å": 0.0001, "coupling_taken_at": "Li_Ga–Zr_Ga(+2)", "Sommerfeld_factor_at_300_K": 15.0}}, "hole_capture": {"reaction": "Li_Ga–Zr_Ga(+1) + h⁺ → Li_Ga–Zr_Ga(+2)", "centre": "repulsive", "energy_released_eV": {"HSE06": 0.68, "DD-r²SCAN": 1.47, "HISS": 1.29, "r²SCAN": -0.09}, "barrier_rests_on_an_extended_curve_in": "HSE06 and DD-r²SCAN", "barrier_on_the_curves_eV": {"HSE06": 0.06, "DD-r²SCAN": 0.01, "HISS": 0.0}, "Marcus's_barrier_eV": {"HSE06": 0.05, "DD-r²SCAN": 0.0, "HISS": 0.0, "r²SCAN": 0.22}, "emitted_light_eV": {"DD-r²SCAN": 0.16}, "absorbed_light_that_frees_the_carrier_eV": {"HSE06": 1.8, "DD-r²SCAN": 2.88, "HISS": 2.78, "r²SCAN": 0.63}, "doubts_on_the_cross_section": "A point charge overstates the repulsion of so heavy or weakly screened a carrier.", "direct_multiphonon_cross_section_at_300_K_cm²": {"HSE06": 3.1e-21, "DD-r²SCAN": 2.1e-20, "HISS": 2.1e-20, "r²SCAN": 1.9e-24}, "its_range_among_the_hybrids_in_decades": 0.8, "in_HSE06": {"coupling_eV_per_u½Å": 0.0076, "coupling_taken_at": "Li_Ga–Zr_Ga(+2)", "Sommerfeld_factor_at_300_K": 1.4e-05, "coefficient_at_300_K_cm³_per_s": 1.9e-14, "cross_section_cm²": {"150 K": 7e-23, "450 K": 1.9e-20}, "its_activation_energy_near_300_K_eV": 0.13}}, "agreement_between_methods": {"the_level_lies": {"in the gap's lower half": "HSE06, DD-r²SCAN and HISS", "outside the gap": "r²SCAN"}, "the_lower_barrier_on_the_curves_is": {"the hole's": "DD-r²SCAN, HISS and r²SCAN"}, "the_electron's_capture_is": {"inverted": "HSE06, DD-r²SCAN, HISS and r²SCAN"}, "the_hole's_capture_is": {"not inverted": "HSE06, HISS and r²SCAN", "inverted": "DD-r²SCAN"}, "range_of_λ_among_the_hybrids_as_percent_of_its_mean": 23}, "atoms_in_HSE06": {"orbital_that_takes_the_carrier": "By Löwdin's projections at x = 0.5 and one k-point, which can make like atoms differ, it has 71% on O4 (mostly p) and 6% on O7 (mostly p), and 2% on the half of the atoms that is furthest from the defect.", "bonds_and_near_distances_that_change_most_Å_from_+2_to_+1": ["O4–Ga2 2.041 → 1.856", "Ga1–O4 1.905 → 1.786", "O4–Li1 1.930 → 1.815", "Ga2–O11 1.952 → 2.049", "Ga1–O9 1.848 → 1.905", "Ga2–O10 2.058 → 2.112"], "columns": "atom | place at x = 0, in Å from the defect's middle | move to x = 1, in Å | moments at x = 0 and 1, in μB | Bader charges likewise", "nearest_atoms": ["Li1 | 0.69 0.74 -1.33 | 0.09 -0.08 0.01 | 0.02 0.01 | 0.89 0.89", "Zr1 | -0.69 -0.74 1.33 | 0.06 -0.01 -0.06 | 0.00 0.00 | 2.75 2.75", "O1 | -0.63 0.79 -0.07 | 0.01 0.01 -0.01 | 0.00 0.00 | -1.39 -1.38", "O2 | 1.81 2.26 -1.05 | 0.01 0.01 -0.02 | 0.78 0.79 | -0.82 -0.81", "O3 | 0.46 0.72 -3.22 | -0.01 0.01 -0.01 | 0.87 0.86 | -0.78 -0.77", "O4 | 1.81 -0.82 -1.10 | 0.03 0.02 -0.01 | 0.82 0.01 | -0.80 -1.37", "O5 | -1.01 0.84 2.53 | -0.01 -0.02 -0.01 | 0.00 0.00 | -1.35 -1.35", "O6 | -1.02 -2.40 2.48 | -0.01 0.01 -0.01 | 0.00 0.00 | -1.35 -1.36", "O7 | 1.37 -0.80 1.44 | -0.01 0.00 0.20 | 0.07 0.00 | -1.32 -1.35", "O8 | -2.66 -0.84 0.59 | 0.01 0.01 -0.02 | 0.00 0.00 | -1.37 -1.38", "O9 | -0.52 -2.33 -0.18 | 0.01 -0.02 -0.01 | 0.00 0.00 | -1.36 -1.37", "Ga1 | 0.78 -2.37 -1.49 | 0.12 0.10 0.02 | 0.01 0.00 | 1.98 1.97", "Ga2 | 3.83 -0.80 -0.82 | -0.15 0.00 -0.04 | 0.01 0.00 | 2.05 2.04", "O10 | 3.60 -2.32 0.56 | -0.01 -0.03 0.02 | 0.00 0.00 | -1.34 -1.34", "O11 | 5.67 -0.79 -0.15 | -0.06 0.00 0.00 | 0.00 0.00 | -1.35 -1.34"]}, "curves_in_HSE06": {"columns": "x | Q in u½Å | the cell's energy in eV above its own minimum, of Li_Ga–Zr_Ga(+2) | of Li_Ga–Zr_Ga(+1). Brackets mark a point that the curve leaves out, as one charge's electrons are changing their state there or before it, and a dash one that wasn't obtained.", "points": ["-1.75 | -4.52 | 2.597 | –", "-1.28 | -3.31 | 1.397 | –", "-0.84 | -2.15 | 0.598 | (1.799)", "-0.40 | -1.04 | 0.140 | 1.206", "0.00 | 0.00 | 0.000 | 0.831", "0.25 | 0.64 | 0.054 | 0.545", "0.50 | 1.29 | 0.215 | 0.261", "0.75 | 1.93 | 0.478 | 0.068", "1.00 | 2.58 | (0.816) | 0.000", "1.36 | 3.51 | (1.202) | 0.156", "1.70 | 4.38 | – | 0.619", "2.04 | 5.25 | – | 1.422", "2.37 | 6.11 | – | 2.628"]}, "repeats": {"HSE06_in_80_sites_at_one_k_point": {"level_above_valence_band_eV": 0.69, "distance_u½Å": 2.47, "relaxation_energies_eV": [1.14, 1.12], "barriers_eV": {"electron": "not found, as the level stops moving", "hole": 0.05}, "sum_of_that_cell's_own_two_relaxation_energies_at_those_structures_eV": {"HSE06 in our DFT code": 1.506, "HSE06 in VASP 6.6.1, at 600 eV": 1.495}}}, "host_crystal": {"primitive_cell_Å": ["0.0000 3.0398 0.0000", "-1.3888 0.0000 5.6410", "6.1283 -1.5199 0.0022"], "supercell_matrix": [[-2, -2, -1], [-4, 1, 0], [1, -1, -2]], "nearest_image_Å": 12.6, "means_over_directions_in_r²SCAN": {"optical_permittivity": 3.78, "static_permittivity": 11.0, "mean_longitudinal_optical_phonon_meV": 80}, "masses_of_one_band_and_valley_in_HSE06": {"electron": {"density_of_states": 0.27, "harmonic_mean": 0.27}, "hole": {"density_of_states": 3.7, "harmonic_mean": 3.6}}}, "notes_on_the_results": {"notes_with_values_in_HSE06_unless_they_name_another_method": ["In the search for starts Li_Ga–Zr_Ga(+2) had another spin within 0.1 eV, so its spin is undecided.", "This Li_Ga–Zr_Ga(+1) lies 0.10 eV above the lowest that was found at that charge, and so is metastable. The level between the two charges' lowest states is at 0.57 eV from the valence band's edge.", "In the search for starts this pair at +2 lay above its separated parts at every Fermi level, so there it isn't bound, and would last only while they can't move.", "In HSE06 the level stops moving along the line before it reaches the conduction band. An excited state, which an extended curve may follow, or other motions could still take it there, so this doesn't show that electrons are captured slowly.", "In HSE06 the carrier moves to other atoms on the way to the conduction band, and the curves follow it. Its first orbital might still reach the band.", "In r²SCAN the level lies outside the gap, so one of the two charges would give up its carrier to a band.", "In r²SCAN the carrier moves to other atoms on the way to the conduction band, and the curves follow it. Its first orbital might give a lower barrier."]}, "run_times": ["HSE06 relaxation and search for lower electronic states in our DFT code, 3 runs (170 atoms): 30 to 45 s each on one H100.", "HSE06 in our DFT code: both charges' relaxations, the points of both curves, and the searches for lower electronic states, 2 runs (80 to 170 atoms): 119 to 267 s each on one H100.", "HSE06 relaxation of the perfect supercell, and band edges in the primitive cell, in our DFT code, 2 runs (80 to 170 atoms): 13 to 19 s each on one H200.", "HSE06 electron–phonon couplings with the band edges in our DFT code (170 atoms): 224 s on one H100.", "DD-r²SCAN in our DFT code: both charges' relaxations, the points of both curves, and the searches for lower electronic states (170 atoms): 351 s on one H100.", "DD-r²SCAN relaxation of the perfect supercell, and band edges in the primitive cell, in our DFT code (170 atoms): 17 s on one H200.", "HISS in our DFT code: both charges' relaxations, the points of both curves, and the searches for lower electronic states (170 atoms): 339 s on one H100.", "HISS relaxation of the perfect supercell, and band edges in the primitive cell, in our DFT code (170 atoms): 51 s on one H200.", "r²SCAN in our DFT code: both charges' relaxations, the points of both curves, and the searches for lower electronic states (170 atoms): 1,243 s on 32 vCPUs (AMD EPYC 9755).", "r²SCAN relaxation of the perfect supercell, and band edges in the primitive cell, in our DFT code (170 atoms): 20 s on 32 vCPUs (AMD EPYC)."]}